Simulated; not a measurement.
{"formula": "C24H20Cd2Cl2N12O2", "space_group": "P-1", "property": "orbital make-up of the electronic states", "method": {"name": "r²SCAN+rVV10, with Löwdin's projections of the states", "program": "our DFT code", "known_error": "In our tests on 61 crystals, our DFT code and VASP agreed within 0.05 eV on a centre and 1 point on a share nine times in ten, but another choice of orbitals often changes a share by 10 to 60% of itself, and typically moves a centre by 0.1 eV, or by 0.3 for an early metal's d and 0.7 for a metal's p."}, "notes": ["Our DFT code projects the states on free atoms' orbitals, made orthogonal by Löwdin's method, and our own script averages over energy, so counts and shares are approximate.", "A shell's centre is the mean energy of the middle 80% of its filled states, over all its element's atoms, and its marks are the means around their 10% and 90% points. Its count includes its share of the bonds, so a formally empty shell has one too.", "In our tests against measurement (in arXiv:1505.05245 and arXiv:2007.11150), r²SCAN put the d states of Zn and Cd 1.6 to 3.2 eV too high.", "Energies are from the valence-band top, and states are counted down to −12 eV, or −17 for Cd 4d. A shell may have gaps between its marks, so its centre is a mean and needn't be a level. Weight in a distant band can pull a mark far out, and the centre too.", "The shares of the highest filled and the lowest empty state are means over any states that are degenerate with them. Those within 0.3 eV can differ, since a flatter band nearby can outweigh that state.", "The rest of the states lies in shells that aren't named, such as most elements' outer s, or in no orbital, as between the atoms. Most metals' empty p shells aren't projected on, so their neighbours' counts and shares take in part of that weight.", "The remaining notes are on the crystal's structure and ground state.", "r²SCAN makes azides too stable beside N₂. So an azide can seem stable though the real one would release energy by giving off N₂.", "The gap in r²SCAN+rVV10 is typically 20 to 30% too narrow, by our tests."], "caution": "Some of these results are doubtful; see the notes after them.", "structure": {"cell": {"a": 8.374, "b": 8.819, "c": 9.984, "alpha": 72.62, "beta": 87.12, "gamma": 82.94}, "sites": [["Cd", "2i", 0.1393, 0.3292, 0.0917], ["C", "2i", 0.0555, 0.9685, 0.8786], ["C", "2i", 0.1062, 0.731, 0.6359], ["C", "2i", 0.1021, 0.926, 0.7481], ["C", "2i", 0.1415, 0.0538, 0.9439], ["C", "2i", 0.1794, 0.0248, 0.6348], ["C", "2i", 0.1929, 0.8181, 0.5228], ["C", "2i", 0.2264, 0.9688, 0.521], ["C", "2i", 0.296, 0.1194, 0.8951], ["C", "2i", 0.4208, 0.0384, 0.8376], ["C", "2i", 0.4277, 0.7407, 0.1886], ["C", "2i", 0.4389, 0.8905, 0.2036], ["C", "2i", 0.4447, 0.3291, 0.8748], ["O", "2i", 0.3423, 0.4299, 0.5203], ["N", "2i", 0.0412, 0.6758, 0.2884], ["N", "2i", 0.0499, 0.6286, 0.1918], ["N", "2i", 0.0588, 0.5845, 0.0891], ["N", "2i", 0.061, 0.7839, 0.7455], ["N", "2i", 0.0817, 0.0824, 0.0614], ["N", "2i", 0.3109, 0.2597, 0.9177], ["H", "2i", 0.0725, 0.6155, 0.6378], ["H", "2i", 0.2008, 0.1436, 0.6342], ["H", "2i", 0.2273, 0.7669, 0.4384], ["H", "2i", 0.2877, 0.0451, 0.4328], ["H", "2i", 0.3337, 0.3954, 0.4374], ["H", "2i", 0.3225, 0.6788, 0.2238], ["H", "2i", 0.3391, 0.9539, 0.2453], ["H", "2i", 0.4117, 0.9211, 0.8272], ["H", "2i", 0.4533, 0.3967, 0.5466], ["H", "2i", 0.4504, 0.4442, 0.8919], ["Cl", "2i", 0.3752, 0.2988, 0.2481]], "relaxed_in": "r²SCAN+rVV10", "starting_structure": "a measured one from the Crystallography Open Database"}, "values": {"filled_shells": {"Cd 4d": {"electrons_per_atom": 10.0, "centre_eV": -6.81, "lower_mark_eV": -7.8, "upper_mark_eV": -5.2}, "C 2p": {"electrons_per_atom": 2.7, "centre_eV": -5.4, "lower_mark_eV": -10.2, "upper_mark_eV": -1.7}, "O 2p": {"electrons_per_atom": 5.0, "centre_eV": -3.58, "lower_mark_eV": -7.3, "upper_mark_eV": -1.2}, "N 2p": {"electrons_per_atom": 3.4, "centre_eV": -4.41, "lower_mark_eV": -8.6, "upper_mark_eV": -0.4}, "H 1s": {"electrons_per_atom": 0.6, "centre_eV": -6.18, "lower_mark_eV": -10.0, "upper_mark_eV": -3.5}, "Cl 3p": {"electrons_per_atom": 5.7, "centre_eV": -1.38, "lower_mark_eV": -2.8, "upper_mark_eV": -1.1}}, "shares_within_0.3_eV_of_the_valence_band_top_percent": {"N 2p": 85, "Cl 3p": 5, "C 2p": 4, "Cd 4d": 3, "the rest": 2}, "shares_within_0.3_eV_of_the_conduction_band_bottom_percent": {"C 2p": 64, "N 2p": 32, "the rest": 4}, "shares_of_the_highest_filled_state_percent": {"N 2p": 78, "Cl 3p": 11, "Cd 4d": 5, "C 2p": 4, "the rest": 2}, "shares_of_the_lowest_empty_state_percent": {"N 2p": 48, "C 2p": 46, "the rest": 5}}, "ground_state": {"method": "r²SCAN+rVV10", "program": "our DFT code", "energy_above_hull_meV_per_atom": 258, "magnetic_order": "none"}, "notes_on_the_results": {"notes": ["What a shell has below the lowest energy that is counted, as in the 2s bands of N, O and F, is left out, so its count can be short. That limit may run through a band here, so the marks and centres of C 2p and H 1s may depend on it.", "The remaining notes are on the crystal's structure and ground state.", "Its volume ends 7% smaller than in the measured structure from which it began. The calculation leaves out thermal and zero-point expansion."]}, "run_times": {"this_property": ["Our DFT code, r²SCAN+rVV10 single point with density of states (62 atoms, 3×3×3 k-mesh, 294-point k-mesh for the density of states): 2.7 min on 16 vCPUs (AMD EPYC)."]}}